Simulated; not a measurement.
{"material": "amorphous Sn₇₀In₂₀Zn₁₀ oxide", "nominal_atomic_percent": {"In": 7.14, "O": 64.29, "Sn": 25.0, "Zn": 3.57}, "how_its_cells_were_made": "The learned potential PET-MAD-S 1.6 cooled 6 melts of about 100 atoms (starting temperature 3300 to 3700 K) at 73 to 220 K/ps, with its pressure corrected to DFT's, to 45% of their starting temperature, and then to 300 K in a few ps. VASP, in r²SCAN+rVV10 without spin, then relaxed each glass's atoms and volume at 0 K. Springs kept the hot anions from pairing. So fast a quench leaves more disorder than a real glass has, and the composition may really crystallise or unmix.", "cell": "Number 1 of 6. One cell's values scatter about the glass's.", "atoms_in_the_cell": {"In": 8, "O": 65, "Sn": 25, "Zn": 3}, "structure": {"method": "A learned potential's quench, last relaxed in r²SCAN+rVV10 by our DFT code.", "cubic_cell_side_angstrom": 10.891, "positions_angstrom": {"In": [[3.63, 0.4, 2.64], [0.46, 6.17, 4.29], [6.54, 0.86, 0.0], [0.88, 2.5, 3.15], [4.92, 8.89, 5.7], [6.21, 6.13, 4.27], [9.44, 9.16, 4.27], [1.6, 6.33, 8.65]], "O": [[10.56, 6.38, 2.25], [5.99, 6.84, 8.82], [0.77, 4.35, 8.34], [4.65, 1.19, 0.84], [10.13, 10.4, 8.33], [5.74, 1.04, 3.11], [7.87, 1.83, 7.73], [10.75, 4.28, 4.31], [6.9, 4.38, 10.2], [6.61, 7.33, 5.89], [3.03, 2.67, 6.99], [1.74, 3.26, 1.33], [8.57, 5.15, 7.94], [7.9, 4.99, 5.47], [4.37, 7.25, 4.44], [3.56, 5.65, 8.04], [10.67, 10.1, 5.64], [2.05, 10.8, 7.0], [7.38, 10.53, 9.36], [3.59, 2.19, 3.95], [7.12, 2.48, 4.83], [7.57, 2.23, 1.06], [0.72, 9.53, 10.2], [5.89, 6.81, 2.26], [2.55, 5.86, 2.44], [5.63, 9.34, 7.78], [1.99, 8.3, 1.39], [5.59, 4.13, 7.45], [8.66, 8.52, 10.61], [2.62, 10.76, 0.79], [1.49, 7.96, 4.32], [8.19, 6.06, 0.69], [4.93, 3.87, 1.91], [9.64, 2.71, 5.96], [0.64, 7.95, 7.66], [1.67, 1.76, 9.91], [7.16, 4.43, 3.03], [5.24, 0.66, 6.07], [1.26, 1.98, 5.15], [1.42, 0.49, 2.9], [3.22, 10.58, 9.27], [9.68, 2.51, 2.87], [3.23, 10.21, 4.71], [3.75, 3.55, 10.09], [5.44, 1.53, 9.11], [7.86, 10.59, 6.27], [8.46, 8.05, 8.05], [1.79, 5.32, 10.62], [7.37, 10.34, 1.42], [10.46, 6.64, 9.9], [4.26, 9.19, 2.19], [10.29, 9.17, 2.26], [9.86, 3.67, 10.63], [1.86, 4.96, 5.86], [3.21, 8.2, 6.69], [6.2, 9.48, 4.15], [9.75, 7.25, 5.3], [4.89, 4.52, 4.78], [5.53, 8.91, 0.01], [0.19, 1.74, 7.79], [4.73, 5.76, 0.17], [8.66, 0.17, 3.77], [2.98, 7.68, 9.66], [10.33, 0.73, 0.73], [8.05, 8.02, 2.99]], "Sn": [[6.28, 8.85, 2.19], [6.87, 8.58, 9.35], [3.1, 7.71, 3.05], [6.45, 5.12, 1.21], [9.51, 0.82, 6.87], [0.85, 3.52, 10.25], [3.28, 4.58, 1.01], [8.79, 0.96, 1.91], [10.13, 8.53, 9.11], [6.4, 0.41, 7.75], [8.87, 5.17, 9.89], [8.8, 3.61, 4.27], [0.73, 3.31, 6.54], [9.24, 7.62, 1.45], [1.54, 9.08, 6.06], [3.08, 1.12, 5.66], [6.85, 0.42, 4.64], [3.69, 1.52, 10.06], [5.48, 2.98, 3.6], [8.32, 6.66, 6.6], [3.45, 9.14, 10.86], [3.78, 4.45, 6.43], [5.17, 4.96, 9.23], [0.76, 10.28, 1.33], [1.15, 0.15, 8.79]], "Zn": [[4.27, 7.72, 8.22], [1.09, 6.59, 1.0], [7.46, 3.59, 7.05]]}}, "density": {"method": "The volume that VASP's r²SCAN+rVV10 gave after the learned potential's quench.", "known_error": "It was 4% from the measured density (root mean square) in 45 oxide glasses and dense films.", "g_per_cm3": 6.58}, "thermal_conductivity": {"method": "Calculated by the harmonic theory of Allen and Feldman, in r²SCAN+rVV10 without spin, by our plane-wave PAW DFT code. That relaxed the cell's atoms again at its volume, to 0.003 eV/Å, and found its force constants by perturbation theory, at 500 eV and Γ. They were interpolated to 4×4×4 wavevectors, with the long-ranged forces of the Born charges. A mode's diffusivity sums its couplings to the others by the heat flux, and we gave that sum's delta function a Gaussian's standard deviation of 1 meV, which is four spacings of the lower half of the modes. The modes have Bose–Einstein statistics, and the structure is frozen at every temperature. Anharmonicity, the long free paths of sound waves, any electrons' heat and a film's interfaces are left out.", "known_error": "It usually reads low, and it failed its check on films. For about 55 bulk oxide glasses at room temperature, it gave a median 0.8 of the measured value, and 0.65 to 1.1 for eight in ten. About a quarter of those were measured as diffusivities, which we multiplied by our own heat capacities. For 19 oxide and nitride films the median was 0.8 too, but that range was 0.5 to 1.6, and it predicted the changes between one laboratory's films no better than assuming none. In–Zn and In–Ga–Zn oxides read 0.45 to 0.75, and no oxide of Hf or Zr could be checked. Other temperatures are nearly unchecked, and the cold values can be much lower still, as Si₃N₄'s was at 100 K.", "at_300_k_w_per_m_k": 0.785, "along_x_y_and_z_at_300_k_w_per_m_k": [0.827, 0.709, 0.819], "by_temperature_w_per_m_k": {"100 K": 0.424, "150 K": 0.565, "200 K": 0.665, "250 K": 0.736, "300 K": 0.785, "400 K": 0.846, "500 K": 0.879, "600 K": 0.899}}, "dielectric_response": {"method": "Perturbation theory in r²SCAN+rVV10 by our DFT code, on a shifted 2×2×2 mesh, with the ions' part from the harmonic modes at Γ. One soft mode can dominate that part in a cell.", "known_error": "These weren't themselves checked against measurements. In 356 oxide cells both constants were a median 2% above those of a method in VASP, whose static constant erred by about 25% against measured oxides. That one was 1.6 to 1.8 times too high for five of nine films with much La or Zr, and only 0.4 to 0.6 of the four highest measured constants, those of Nb₂O₅, SrTa₂O₆, LaLuO₃ and a bismuth borate.", "electronic_dielectric_constant": 4.39, "static_dielectric_constant": 15.0, "mean_born_charges_e": {"In": 3.38, "O": -2.08, "Sn": 4.06, "Zn": 2.22}}, "notes_on_the_results": {"remarks": ["1 of the 6 melts showed Bragg peaks at first, and ended amorphous only when cooled again, faster."]}, "run_times": ["r²SCAN+rVV10 relaxation, perturbation theory with a field and Allen–Feldman sums in our DFT code (101 atoms): 661 s on 16 vCPUs (AMD EPYC)."]}